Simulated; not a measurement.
{"formula": "Ca2MgAg3Zn4", "space_group": "P-4m2", "property": "plasma frequency and Fermi velocity", "method": {"name": "r²SCAN", "program": "The DFT code and BoltzTraP2 26.3.1", "known_error": "In our tests on 28 metals, its plasma frequencies missed the measured ones by 13% in the median and were mostly too high, most of all in the magnets Fe and FeSn, at 1.7 and 2.6 times the measured."}, "notes": ["BoltzTraP2 interpolated the bands from 1632 irreducible k-points. The sums over the Fermi surface are at 300 K, without spin–orbit coupling. The plasma frequency is Drude's, unscreened. All electrons are taken to have one mean free path λ, which isn't calculated. Correlations that make electrons heavier are left out."], "structure": {"cell": {"a": 4.132, "c": 11.965}, "sites": [["Ca", "2g", 0, 0.5, 0.2556], ["Mg", "1a", 0, 0, 0], ["Ag", "1b", 0.5, 0.5, 0], ["Ag", "2g", 0, 0.5, 0.6373], ["Zn", "1c", 0.5, 0.5, 0.5], ["Zn", "1d", 0, 0, 0.5], ["Zn", "2g", 0, 0.5, 0.8519]], "relaxed_in": "r²SCAN", "starting_structure": "a calculated one from the Alexandria database"}, "values": {"plasma_frequency_eV": 5.83, "rms_fermi_velocity_1e5_m_per_s": 7.49, "resistivity_times_mean_free_path_1e-16_ohm_m2": 11.8, "lowest_plasma_frequency_eV": 5.01, "highest_plasma_frequency_eV": 6.2, "resistivity_times_mean_free_path_along_best_axis_1e-16_ohm_m2": 10.5, "resistivity_times_mean_free_path_along_worst_axis_1e-16_ohm_m2": 15.6}, "ground_state": {"method": "r²SCAN", "program": "dft", "energy_above_hull_meV_per_atom": 70, "magnetic_order": "none"}, "notes_on_the_results": {"notes": ["The plasma frequency is 6.20 eV in the ab plane and 5.01 along c, with a root mean square of 5.83. On their own k-mesh, these sums have 0.47 states per eV and atom at the Fermi level.", "The resistivity times λ is 10.5 × 10⁻¹⁶ Ω m² in the ab plane and 15.6 along c, with a harmonic mean of 11.8."]}, "run_times": {"this_property": ["r²SCAN single point with band energies (10 atoms, 256 k-points, bands at 50 k-points): 25 s on 4 vCPUs (AMD EPYC).", "r²SCAN single point with band energies, 9 runs (10 atoms, 256 k-points): from 13 s (bands at 105 k-points) to 41 s (bands at 320 k-points) on 16 vCPUs, summing to 4.7 min.", "BoltzTraP2, band interpolation and Boltzmann transport, 5 runs (10 atoms, 9 bands): from 13 s (105 irreducible k-points) to 34 s (1,632 irreducible k-points) on 4 vCPUs (AMD EPYC), summing to 93 s.", "Together these used 82 vCPU-minutes."]}}